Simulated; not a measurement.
{"formula": "AuTe2Cl", "space_group": "Cmcm", "property": "surface energy and work function", "of": {"face": "(0 0 1)", "termination": "Te, with AuCl at 1.75 Å beneath it as cut"}, "method": {"name": "r²SCAN+rVV10 on a slab", "program": "dft", "known_error": "In our r²SCAN tests, work functions were 0.2 eV too low on average and up to 0.7 (37 faces of 16 crystals), and five elements' mean surface energies within 21% of measurement; compounds' are untested."}, "notes": ["The surface stress is rough: in our test on one face of a metal, it went from 0.8 to 1.9 N/m with the mesh and the thickness.", "Layers, chains or molecules can stay where the learned potential left them, with forces under the limit, so the outer atoms' moves are unsure.", "The cut breaks 4.1 Te–Te (2.79 Å) bonds per nm², for the two new faces together.", "The slab is bare and stoichiometric. A learned potential (PET-OMat) chose its cut and starting positions, from which r²SCAN+rVV10 relaxed it. A reconstruction may have been missed, and no other thickness was tried.", "The values leave out spin–orbit coupling."], "caution": "The crystal's structure or ground state is in some doubt; see the notes after the results.", "values": {"surface_energy_J_per_m2": 0.88, "work_function_eV": 5.56, "tensile_surface_stress_averaged_over_directions_N_per_m": -0.6, "outer_atoms_move_out_from_slab_middle_A": {"Te": -0.14}}, "structure": {"cell": {"a": 4.046, "b": 11.982, "c": 8.803}, "sites": [["Au", "4c", 0, 0.088, 0.25], ["Te", "8f", 0, 0.3898, 0.551], ["Cl", "4c", 0, 0.8373, 0.25]], "relaxed_in": "r²SCAN+rVV10", "starting_structure": "a measured one from the Crystallography Open Database", "slab": {"atoms": 16, "thickness_A": 17.6, "surface_cell": {"a": 4.05, "b": 6.32, "gamma": 71.3}}}, "ground_state": {"method": "r²SCAN+rVV10", "program": "dft", "energy_above_hull_meV_per_atom": 0, "magnetic_order": "none"}, "notes_on_the_results": {"notes": ["The remaining notes are on the crystal's structure and ground state.", "Learned potentials relaxed some other structures of this formula and put them higher, and DFT didn't calculate them, so one may still be lower."]}, "run_times": {"this_property": ["The learned potential PET-OMat, first guess at the structure, which DFT may not use (8 atoms): 9 s on 4 vCPUs (AMD EPYC).", "The learned potential PET-OMat, screening and relaxations of candidate slabs, 3 runs (at most 112 atoms): from 34 s (1 face) to 3.2 min (14 faces) on 16 vCPUs (Intel Xeon), summing to 4.5 min.", "r²SCAN+rVV10 relaxation in a fixed cell, 4 runs (cell with vacuum): from 34 s (16 atoms, 81 k-points, 7 steps) to 70 s (24 atoms, 36 k-points, 7 steps) on 16 vCPUs (AMD EPYC), summing to 3.2 min.", "r²SCAN+rVV10 single point, 7 runs: from 20 s (8 atoms, 1,568 k-points) to 65 s (24 atoms, 70 k-points, cell with vacuum) on 16 vCPUs (AMD EPYC), summing to 4.1 min.", "Together these used 3.2 vCPU-hours.", "These runs were for 4 cuts of its faces together."]}}